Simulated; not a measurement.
{"formula": "Ag2WO4", "space_group": "Pnnm", "property": "the electronic and static permittivities, Born charges and optical vibrations at Γ", "method": {"name": "the dielectric response, starting from the crystal as relaxed in LDA", "program": "our DFT code", "run_in": "LDA", "as_run": ["Our DFT code calculated the response to a field and the vibrations at Γ by perturbation theory in LDA, for the relaxed crystal. The k-mesh may be coarse for the vibrations. It wasn't refined further, since a small error in their forces would change the static permittivity by under 4%."], "by_quantity": ["birefringence: LDA, of the electrons alone, at long wavelengths; in size", "refractive index: LDA, of the electrons alone, at long wavelengths"], "in_general": "Perturbation theory gives the electronic permittivity and, except in most magnets, the Born charges. Where it can't take the ground state's functional, another stands in. Harmonic vibrations give the ions' part. Against measurements, r²SCAN's electronic permittivity was typically 5% off (HSE06's 2%), at worst 31% high or 66% low, and the top frequency 3%. Across 120 crystals, r²SCAN's static permittivity was typically 4% off below 20, and 21% above. Our DFT code gives the electrons' response and force constants. A repeat uses VASP. Our own scripts take slopes where runs give only forces or Berry phases, impose symmetry and sum rules, find the modes, and apply Gonze and Lee's formulas.", "caveats": ["In our tests r²SCAN's ε∞ was 7% above measurement in GaAs, but 29% in Cu₂O, whose band edge has d states."]}, "notes": ["Our DFT code calculated the response to a field and the vibrations at Γ by perturbation theory in LDA, for the relaxed crystal. The k-mesh may be coarse for the vibrations. It wasn't refined further, since a small error in their forces would change the static permittivity by under 4%."], "caution": "Some of these results are doubtful; see the notes after them.", "structure": {"cell": {"a": 6.131, "b": 9.782, "c": 11.662}, "sites": [["Ag", "2a", 0, 0, 0], ["Ag", "2c", 0, 0.5, 0], ["Ag", "4e", 0, 0, 0.2651], ["Ag", "8h", 0.0188, 0.248, 0.1362], ["W", "4f", 0, 0.5, 0.3532], ["W", "4g", 0.4788, 0.718, 0], ["O", "4g", 0.3071, 0.4051, 0], ["O", "4g", 0.3381, 0.9172, 0], ["O", "8h", 0.1595, 0.6619, 0.3869], ["O", "8h", 0.1888, 0.423, 0.2567], ["O", "8h", 0.1957, 0.1722, 0.3821]], "relaxed_in": "LDA", "starting_structure": "a calculated one from the Materials Project"}, "values": {"electronic_permittivity": 6.68, "static_permittivity": 16.6, "refractive_index": 2.585, "birefringence": 0.277, "lowest_optical_vibration_at_Γ_in_cm⁻¹": 26, "highest_vibration_at_Γ_without_the_longitudinal_shift_in_cm⁻¹": 880, "highest_vibration_at_Γ_with_the_longitudinal_shift_in_cm⁻¹": 886}, "notes_on_the_results": {"notes": ["Electronic permittivity ε∞, with the ions held: 7.51 along a, 6.45 along b and 6.07 along c, with a mean of 6.68. Well below the gap and above the vibrations, the mean gives a refractive index of 2.585, and the birefringence is 0.277. In LDA, whose gaps are usually too narrow, the least direct gap is only 1.02 eV, so the index and the figures that follow from it may be too large. In our tests r²SCAN's ε∞ was 7% above measurement in GaAs, but 29% in Cu₂O, whose band edge has d states.", "Born charges in e, as means over directions, with their range over an element's sites: Ag +1.24 to +1.41, W +5.74 to +5.93, O −2.45 to −1.93.", "Static permittivity, with the ions free and the cell held: 12.9 along a, 19.2 along b and 17.7 along c, with a mean of 16.6. Of the 9.91 that the ions add to the mean, 1.62 comes from the vibration at 66 cm⁻¹ (kinetic energy 69% Ag and 21% W) and 1.17 from that at 61 cm⁻¹ (54% Ag, 35% W and 11% O). The lowest vibration that adds 0.1 or more is at 26 cm⁻¹ (46% W, 39% Ag and 15% O), and adds 0.15. The polar vibrations' mean frequency, weighted by what each adds and taken over inverse squares, is 75 cm⁻¹.", "Optical vibrations at Γ, without the longitudinal shift, run from 26 to 880 cm⁻¹, and number 165. The lowest one's kinetic energy is 46% W, 39% Ag and 15% O, and the highest one's 97% O. With the field that a long polar wave brings, the highest frequency in any direction is 886 cm⁻¹."], "on_the_method": {"caveats": ["In LDA, whose gaps are usually too narrow, the least direct gap is only 1.02 eV, so the index and the figures that follow from it may be too large."]}}, "run_times": {"this_calculation": ["Our DFT code, LDA DFPT Γ-point phonons, permittivity and Born charges with their ground state (56 atoms, 32 k-points, 32-point k-mesh for the density and further k-points of its own for the field's response): 26 min on 16 vCPUs (Intel Xeon)."]}}